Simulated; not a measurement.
{"formula": "Mg2CrPd9", "space_group": "P4/mmm", "property": "magnetic ground state among collinear orders", "method": {"name": "r²SCAN", "program": "dft", "known_error": "On metals of V to Ni other than oxides and halides in our tests, it told rightly whether a magnet has a net moment or is an antiferromagnet in 82 of 96, made strong magnets' net moments 14% too large on average, and gave moments to 13 of 22 that have no magnetic order. Its competing phases and elements may have used any of our builds. Put on one zero, their energies agreed within 0.13 meV per atom in nine of ten, but about one magnetic run in fifty ended in another state."}, "notes": ["The moments are spins alone, and a site's is that within a sphere whose radius is about 0.4 of its atom's shortest bond.", "r²SCAN puts the magnetic metals Cr, Fe and Co too low in energy beside many of their compounds, so one that has been made can seem unstable, most of all where that element is among its competing phases.", "Plain r²SCAN's moments in the antiferromagnetic metals that we tested were about right where the measured ones are large, but 1 to 2 μB too high where those are about 2 μB or less. Plain r²SCAN also gives moments, small or large, to many metals that have no magnetic order."], "caution": "Some of these results are doubtful; see the notes after them.", "values": {"magnetic_order": "antiferromagnetic", "kind_of_order_is_decided_in_this_method": true, "net_moment_μB_per_formula_unit": 0.0, "site_moments_μB": {"Cr": [3.4, -3.4]}, "list_of_orders": [{"order": "the ground state's order (spins opposed in all of the Cr–Cr pairs at 3.92 Å and all at 11.74 Å)", "energy_meV_per_magnetic_atom": -149}, {"order": "spins opposed in all of the Cr–Cr pairs at 3.92 Å and none at 11.74 Å", "energy_meV_per_magnetic_atom": -144}, {"order": "spins opposed in half of the Cr–Cr pairs at 3.92 Å and all at 11.74 Å", "energy_meV_per_magnetic_atom": -71}, {"order": "spins opposed in half of the Cr–Cr pairs at 3.92 Å and none at 11.74 Å", "energy_meV_per_magnetic_atom": -70}, {"order": "parallel spins", "energy_meV_per_magnetic_atom": 0}]}, "structure": {"cell": {"a": 3.913, "c": 11.782}, "sites": [["Mg", "2g", 0, 0, 0.3336], ["Cr", "1a", 0, 0, 0], ["Pd", "1c", 0.5, 0.5, 0], ["Pd", "2e", 0, 0.5, 0.5], ["Pd", "2h", 0.5, 0.5, 0.3316], ["Pd", "4i", 0, 0.5, 0.1637]], "relaxed_in": "r²SCAN", "starting_structure": "a calculated one from the Alexandria database"}, "ground_state": {"method": "r²SCAN", "program": "dft", "energy_above_hull_meV_per_atom": 3}, "notes_on_the_results": {"notes": ["By their coarse meshes of k-points, the list's energies can be several meV off.", "Spins are opposed in all of the Cr–Cr pairs at 3.91 Å and in none at 5.53 Å. The spins form alternating (111) layers, 2.7 Å apart.", "This is the lowest state found from six collinear starts. The list's distances and energies, per Cr, are from rougher runs with fewer k-points, on the structure relaxed from parallel spins. With the two compared states relaxed and with the full k-points, this state lies 146 meV per Cr below parallel spins. The list leaves out further states, from +3.6 up."]}}